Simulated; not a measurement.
{"formula": "YbO(OH)", "space_group": "P2_1/m", "property": "relaxed structure and formation energy", "method": {"name": "r²SCAN", "program": "our DFT code", "known_error": "On oxides and halides in our tests, it missed measured formation enthalpies by 0.07 eV per atom and volumes by 1% on average."}, "notes": ["A learned potential took the relaxation's first steps, and DFT finished it. No distortion of lower symmetry was looked for, except any that an order of spins or orbitals brings, so the crystal may be unstable against one.", "The values with spin–orbit coupling rest on a further run, with no atom moved and the spins started along c. All the others leave it out. In our tests on six compounds, our DFT code and VASP differed by 0.01 eV per atom on average in the coupling's effect on the formation energy.", "The hull is built from a list of measured and predicted phases of these elements, in the same method. Most of those were relaxed by a learned potential and then loosely by DFT, which in a few left the potential's cell as it was.", "The formation energy leaves out zero-point energy, which matters with so much hydrogen.", "A label such as O1 counts that element's sites, in the structure's order.", "The formation energy is relative to fcc Yb, O₂ molecules and H₂ molecules.", "r²SCAN binds trivalent Yb too weakly, by about 0.6 eV for each Yb atom beyond its usual error, and divalent YbCl₂ by 0.4, in our tests against measurement. It also puts Yb's filled 4f levels too high, which narrows the gap of a compound of divalent Yb or closes it.", "Its gap is called direct or indirect in the zone of the magnetic cell, which is twice as large as the crystal's primitive cell and folds its bands.", "Beside the open 4f shell of trivalent Ce, Eu or Yb, the gap in r²SCAN usually opens at the 4f levels, and was 4 to 8 times too narrow in our tests on five oxides.", "With spin–orbit coupling a gap in r²SCAN is usually too narrow, so it needn't be nearer the real one than the gap without.", "r²SCAN can choose the wrong magnetic order, or give one to a crystal that really has none."], "caution": "Some of these results are doubtful; see the notes after them.", "values": {"formation_energy_eV_per_atom": -2.592, "energy_above_hull_meV_per_atom": 0, "cohesive_energy_eV_per_atom": 5.1, "band_gap_eV": 0.7, "gap_is_direct": false, "least_direct_gap_eV": 0.72, "density_g_per_cm3": 8.17, "volume_Å3_per_atom": 10.47, "magnetic_order": "antiferromagnetic", "kind_of_order_is_decided_in_this_method": false, "net_moment_μB_per_formula_unit": 0.0, "formation_energy_with_spin_orbit_eV_per_atom": -2.622, "band_gap_with_spin_orbit_eV": 0.52, "dimensions_of_bonding": 3, "is_polar": false, "nearest_neighbours_Å": {"O–H": 0.96, "Yb–O": 2.23}, "neighbours": {"Yb": "7 O at 2.23 to 2.39 Å", "O1": "4 Yb (2 at 2.23, 1 at 2.24 and 1 at 2.27 Å)", "O2": "1 H at 0.96 Å and 3 Yb (1 at 2.33 and 2 at 2.39 Å)", "H": "1 O at 0.96 Å, facing 2 O at 2.42 Å (O–H···O 124°)"}, "shortest_distances_of_other_pairs_Å": {"Yb–Yb": 3.45}, "lowest_mixture_of_other_formulas": [{"formula": "Yb(OH)3", "space_group": "R-3", "share_of_atoms": 0.583, "formation_energy_eV_per_atom": -1.931, "structure_is_by_analogy": true}, {"formula": "Yb2O3", "space_group": "Ia-3", "share_of_atoms": 0.417, "formation_energy_eV_per_atom": -3.469, "structure_is_from": "the Materials Project"}], "energy_above_that_mixture_meV_per_atom": -20}, "structure": {"cell": {"a": 4.26, "b": 3.563, "c": 5.839, "beta": 109.07}, "sites": [["Yb", "2e", 0.1696, 0.25, 0.3116], ["O", "2e", 0.7335, 0.25, 0.4453], ["O", "2e", 0.7512, 0.25, 0.9365], ["H", "2e", 0.5186, 0.25, 0.9188]], "relaxed_in": "r²SCAN", "before_relaxation": {"source": "a calculated one from the Materials Project", "space_group": "P2_1/m", "cell": {"a": 4.385, "b": 3.669, "c": 5.897, "beta": 109.1}, "sites": [["Yb", "2e", 0.1648, 0.25, 0.2924], ["O", "2e", 0.7333, 0.25, 0.4425], ["O", "2e", 0.7379, 0.25, 0.9284], ["H", "2e", 0.5116, 0.25, 0.9158]]}}, "notes_on_the_results": {"notes": ["Through its 7 O, Yb shares edges with 8 Yb, and corners with 2 Yb.", "Learned potentials relaxed some other structures of this formula and put them higher, and DFT didn't calculate them, so one may still be lower. The nearest is in space group Pnma, and is estimated to lie about 25 meV per atom higher.", "The relaxed crystal is itself among the listed phases, one from the Materials Project, and the Materials Project or the COD lists a sample in its space group.", "The magnetic order is undecided, since the lowest states are too close to rank with confidence."]}, "run_times": {"relaxation_and_ground_state": ["Our DFT code, r²SCAN single point, 8 runs (8 atoms): from 8 s (210 k-points, light settings) to 48 s (96 k-points, spin-polarised) on 4 vCPUs (AMD EPYC), summing to 3.4 min.", "Our DFT code, r²SCAN single point, 14 runs (spin-polarised): from 9 s (16 atoms, 120 k-points, light settings) to 41 s (16 atoms, 252 k-points) on 16 vCPUs (AMD EPYC), summing to 5.1 min.", "Our DFT code, r²SCAN relaxation (8 atoms, 210 k-points, spin-polarised, 11 steps): 2.1 min on 16 vCPUs (AMD EPYC).", "Our DFT code, r²SCAN single point with band energies, 3 runs (16 atoms, spin-polarised): from 20 s (72 k-points, bands at 14 k-points) to 64 s (252 k-points, bands at 211 k-points) on 16 vCPUs (AMD EPYC), summing to 2.2 min.", "Our DFT code, r²SCAN+SOC single point with band energies, 2 runs (16 atoms, 72 k-points): 2.0 min (bands at 14 k-points) and 4.4 min (with a search for the band edges over many further k-points) on 16 vCPUs (AMD EPYC).", "Together these used 4.4 vCPU-hours."]}}